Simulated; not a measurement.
{"material": "amorphous Hf₇₂Ta₁₉Nb₉ oxide", "family": "optical oxide films and glasses", "design": {"base": "Hf", "second": "Nb", "second_percent": 9, "third": "Ta", "third_percent": 19, "fourth": null, "fourth_percent": 0}, "nominal_atomic_percent": {"Hf": 22.93, "Nb": 2.87, "O": 68.15, "Ta": 6.05}, "method": "One cell of this glass, which learned potentials quenched from the melt and DFT then relaxed. One cell's values scatter about the glass's. Springs kept the hot anions from pairing. So fast a quench leaves more disorder than a real glass has, and the composition may really crystallise or unmix. VASP then calculated the cells in r²SCAN+rVV10 at one k-point, without spin. A cell counts as relaxed if no force is over 0.15 eV/Å. A learned potential proposes how the ions follow a strain or a field, and directions in which it slides are pinned. That can leave one cell's modulus a fifth too high. The moduli are Voigt's averages, an upper bound. Neighbours are counted within 1.32 times the cation's usual distance to its three nearest anions, and their means are over the cations. The mean bond length averages each kind of bond's median. The formation energy is from the elements' crystals and molecules, whose runs had their own cutoff and k-meshes, with no correction. The electrons' responses are plain r²SCAN's. The spectrum is of independent electrons on a finer mesh, with the empty bands raised by HSE06's shift. Tauc's line is fitted where α is 30,000 to 200,000 per cm, and no gap is given where it ends well below the cells' lowest transitions. The index is at 633 nm, from ε∞ in a finite field, with that spectrum's dispersion.", "check_against_measurements": {"summary": "Against measurements on dense films and bulk glasses of oxides and oxynitrides, this method's mean error, and its root-mean-square error in a change, were: density 1% low and 5% (45 cases); Young's modulus 18% low and 21% (29 cases); index 1% high and 3% (34 cases); dielectric constant κ 3% low and 37% (76 cases); Tauc gap 13% low and 23% (31 cases, and 1 with no value). Over amorphous materials of all sorts, they were 1% high and 2% for 50 bond lengths, and 1% high and 13% for 53 coordination numbers. No formation energy or thermal conductivity was compared.", "properties": {"density": {"bar": "met", "least_change_taken_as_resolved": "12%"}, "Young's modulus": {"bar": "missed, with an error in a change of 21% (23% among films), against a bar of 11% and 64% for predicting no change", "least_change_taken_as_resolved": "26%"}, "refractive index": {"bar": "missed, with an error in a change of 4.1% among films, against a bar of 3.5% and 19% for predicting no change", "least_change_taken_as_resolved": "7%"}, "dielectric constant κ": {"bar": "missed, with an error in a change of 37% (45% among films), against a bar of 15% and 90% for predicting no change", "least_change_taken_as_resolved": "57%"}, "Tauc gap": {"bar": "missed, with an error in a change of 23%, against a bar of 9% and 39% for predicting no change", "least_change_taken_as_resolved": "26%"}, "mean bond length": {"bar": "missed, with an error in a change of 2.7% among films, against a bar of 2% and 22% for predicting no change", "least_change_taken_as_resolved": "4%"}, "mean coordination number": {"bar": "missed, with an error in a change of 13% (15% among films), against a bar of 10% and 69% for predicting no change", "least_change_taken_as_resolved": "17%"}}}, "atoms_in_the_cell": {"Hf": 23, "Nb": 4, "O": 71, "Ta": 6}, "density_g_per_cm3": 8.276, "youngs_modulus_gpa": 117.262, "mean_coordination": 6.333, "mean_bond_length_angstrom": 2.058, "formation_energy_ev_per_atom": -3.457, "static_dielectric_constant": 19.841, "refractive_index": 2.09, "tauc_gap_ev": 4.863, "bulk_modulus_gpa": 99.935, "shear_modulus_gpa": 44.947, "electronic_dielectric_constant": 4.221, "hse06_gap_between_levels_at_gamma_ev": 4.627, "failures": [], "structure_from_the_learned_potential": {"cubic_cell_side_angstrom": 11.194, "positions_angstrom": {"Hf": [[10.268, 3.314, 3.869], [5.112, 4.625, 5.096], [10.159, 5.588, 1.354], [2.236, 10.428, 10.488], [3.505, 1.592, 8.553], [6.247, 7.877, 5.952], [8.539, 5.192, 7.06], [10.817, 0.762, 9.314], [8.083, 5.993, 3.869], [9.568, 9.041, 6.888], [5.394, 7.112, 1.067], [3.742, 10.593, 5.561], [3.247, 7.585, 4.17], [0.812, 2.491, 1.274], [1.877, 2.498, 5.088], [0.005, 6.192, 4.964], [6.295, 2.127, 6.819], [6.834, 9.646, 3.329], [9.462, 1.58, 6.652], [5.753, 4.311, 9.186], [5.135, 1.987, 3.143], [2.554, 0.019, 2.465], [5.203, 10.547, 0.296]], "Nb": [[4.478, 7.536, 9.235], [7.2, 0.631, 9.603], [0.682, 9.832, 4.679], [10.624, 8.225, 10.058]], "O": [[10.125, 7.45, 0.445], [9.416, 4.777, 5.067], [0.203, 9.977, 10.249], [10.091, 9.939, 5.113], [6.702, 3.699, 10.827], [1.077, 7.915, 4.504], [10.201, 2.443, 8.304], [7.383, 6.316, 1.486], [3.618, 1.025, 4.256], [5.538, 7.975, 7.859], [9.083, 4.473, 0.027], [0.655, 10.461, 2.99], [3.093, 8.69, 6.299], [7.661, 0.782, 7.472], [9.284, 8.502, 8.869], [3.409, 6.466, 0.753], [0.721, 4.237, 4.753], [7.679, 9.052, 6.546], [5.768, 2.601, 4.976], [0.101, 4.15, 2.26], [3.184, 9.866, 0.951], [4.946, 8.518, 10.779], [6.622, 0.809, 0.196], [3.269, 6.26, 8.279], [5.406, 9.489, 4.954], [9.825, 5.321, 8.562], [2.864, 8.797, 9.085], [3.112, 4.191, 5.73], [0.749, 7.317, 9.175], [9.798, 7.016, 6.228], [8.098, 3.205, 6.81], [7.401, 7.895, 4.076], [8.553, 10.534, 2.687], [8.99, 0.42, 10.066], [0.512, 8.911, 7.01], [6.489, 0.455, 3.575], [5.235, 4.92, 1.365], [1.702, 0.684, 9.075], [4.389, 0.744, 1.737], [6.373, 10.262, 9.59], [2.455, 3.611, 0.963], [2.415, 5.966, 3.282], [6.18, 9.227, 1.563], [4.494, 0.735, 6.975], [5.434, 3.99, 7.068], [6.962, 2.54, 2.168], [1.73, 11.157, 5.622], [9.957, 1.891, 2.218], [1.581, 0.648, 0.713], [5.811, 2.092, 8.874], [2.256, 2.453, 7.142], [8.785, 4.411, 2.562], [2.986, 9.645, 3.802], [4.681, 7.484, 2.835], [4.075, 3.752, 3.346], [1.45, 6.17, 6.616], [7.185, 5.354, 8.439], [3.97, 0.218, 10.039], [8.703, 1.821, 4.533], [0.32, 5.153, 11.034], [4.565, 6.609, 5.367], [0.991, 4.258, 8.591], [5.274, 6.075, 10.137], [1.524, 1.881, 3.106], [11.052, 2.039, 5.392], [7.104, 5.99, 5.781], [10.179, 11.092, 7.571], [10.097, 6.532, 3.254], [11.055, 2.386, 10.656], [6.489, 4.855, 3.563], [3.658, 3.636, 8.967]], "Ta": [[8.294, 1.168, 2.834], [1.871, 7.817, 7.566], [7.14, 4.361, 1.319], [10.566, 4.158, 9.808], [3.302, 4.989, 1.879], [2.495, 4.491, 7.603]]}}, "structure_relaxed_by_dft": {"cubic_cell_side_angstrom": 11.036, "positions_angstrom": {"Hf": [[10.135, 3.117, 3.675], [5.028, 4.662, 4.88], [9.845, 5.558, 1.233], [2.183, 10.21, 10.396], [3.411, 1.525, 8.545], [6.059, 7.689, 6.009], [8.321, 4.637, 6.906], [10.649, 0.797, 9.099], [8.105, 5.917, 3.918], [9.338, 8.881, 6.681], [5.659, 7.14, 1.266], [3.709, 10.511, 5.546], [3.147, 7.572, 4.15], [0.868, 2.6, 1.094], [1.853, 2.45, 4.992], [0.11, 6.071, 4.758], [6.154, 2.284, 6.999], [6.933, 9.516, 3.742], [9.303, 1.282, 6.273], [5.456, 3.999, 9.578], [5.161, 1.956, 3.229], [2.487, 0.1, 2.424], [5.218, 10.413, 0.526]], "Nb": [[4.519, 7.415, 9.299], [7.185, 1.092, 9.801], [0.641, 9.794, 4.68], [10.264, 8.18, 9.807]], "O": [[9.792, 7.436, 0.351], [9.409, 4.651, 5.074], [0.075, 9.857, 10.084], [9.922, 10.237, 5.176], [6.632, 2.876, 10.827], [1.045, 7.902, 4.379], [10.046, 2.44, 7.945], [7.493, 6.255, 1.624], [3.506, 1.095, 4.215], [5.419, 8.125, 7.856], [8.578, 4.425, 0.116], [0.588, 10.422, 2.993], [2.947, 8.702, 6.276], [7.52, 1.012, 7.811], [8.885, 8.325, 8.585], [3.691, 6.507, 0.394], [0.73, 4.137, 4.52], [7.511, 9.191, 5.902], [5.517, 2.697, 5.108], [0.011, 4.112, 2.065], [3.154, 9.689, 1.039], [5.262, 8.442, 10.729], [6.984, 0.438, 0.911], [3.236, 6.261, 8.243], [5.113, 9.154, 4.918], [9.468, 5.262, 8.36], [2.806, 8.636, 9.092], [3.047, 4.184, 5.379], [0.573, 7.222, 8.993], [9.56, 7.074, 5.74], [7.946, 2.827, 6.143], [6.976, 7.531, 4.057], [8.555, 10.132, 2.752], [8.967, 0.773, 10.178], [0.398, 8.743, 6.846], [6.402, 0.407, 3.708], [5.371, 4.814, 0.87], [1.649, 0.535, 8.867], [4.327, 0.863, 1.742], [6.309, 10.565, 9.788], [2.47, 3.815, 0.889], [2.188, 6.039, 3.053], [5.933, 9.057, 2.011], [4.473, 0.723, 6.935], [4.822, 4.165, 7.142], [6.923, 2.509, 2.338], [1.704, 0.054, 5.605], [9.831, 1.8, 1.837], [1.551, 0.68, 0.67], [5.415, 1.996, 8.914], [2.392, 2.51, 7.01], [8.706, 4.299, 2.649], [2.913, 9.566, 3.75], [4.523, 6.777, 2.829], [4.162, 3.849, 3.076], [1.618, 6.174, 6.344], [7.01, 3.851, 8.238], [3.874, 0.18, 10.066], [8.784, 1.563, 4.159], [0.093, 5.135, 10.715], [4.413, 6.575, 5.443], [1.137, 4.413, 8.191], [5.695, 6.007, 9.558], [1.413, 1.956, 2.996], [10.928, 2.003, 5.373], [6.939, 5.759, 5.942], [9.842, 10.822, 7.577], [9.981, 6.461, 3.122], [0.083, 2.487, 10.255], [6.465, 4.813, 3.482], [3.459, 3.535, 9.141]], "Ta": [[8.251, 0.905, 2.385], [1.837, 7.718, 7.528], [7.148, 4.157, 1.364], [10.711, 4.127, 9.222], [3.359, 5.188, 1.77], [2.873, 4.485, 7.298]]}}, "run_times": ["melt and quench on the learned potential PET-MAD-S 1.6 (with VASP's single points, to correct its pressure), 6 runs (97 to 104 atoms): 5,703 to 9,113 s each on 4 vCPUs (AMD EPYC).", "r²SCAN+rVV10 relaxation in VASP, 6 runs (97 to 104 atoms): 600 to 3,010 s each on 16 vCPUs (AMD EPYC, Intel Xeon).", "r²SCAN response to a field in VASP, 4 runs (97 to 104 atoms): 1,003 to 4,750 s each on 16 vCPUs (AMD EPYC, Intel Xeon).", "r²SCAN+rVV10 force constants in VASP, 4 runs (97 to 104 atoms): 541 to 759 s each on 16 vCPUs (AMD EPYC, Intel Xeon).", "r²SCAN+rVV10 elastic constants in VASP, 6 runs (97 to 104 atoms): 1,098 to 2,807 s each on 16 vCPUs (AMD EPYC).", "HSE06 levels in VASP, 4 runs (97 to 104 atoms): 311 to 1,281 s each on 16 vCPUs (AMD EPYC).", "r²SCAN optical spectrum in VASP, 4 runs (97 to 104 atoms): 784 to 1,728 s each on 16 vCPUs (AMD EPYC, Intel Xeon)."]}